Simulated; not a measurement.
{"material": "amorphous Ge₄₇Sb₉Se₂₉Te₁₅", "family": "selector and phase-change alloys", "design": {"base": "Ge", "second": "Te", "second_percent": 15, "third": "Sb", "third_percent": 9, "fourth": "Se", "fourth_percent": 29}, "nominal_atomic_percent": {"Ge": 47.0, "Sb": 9.0, "Se": 29.0, "Te": 15.0}, "method": "One cell of this glass, which learned potentials quenched from the melt and DFT then relaxed. One cell's values scatter about the glass's. The melts were cooled under a load, which was chosen to bring six trial glasses near their measured densities. So fast a quench leaves more disorder than a real glass has, and the composition may really crystallise or unmix. VASP then calculated the cells in r²SCAN+rVV10 at one k-point, without spin. A cell counts as relaxed if no force is over 0.15 eV/Å. A learned potential proposes how the ions follow a strain or a field, and directions in which it slides are pinned. That can leave one cell's modulus a fifth too high. The moduli are Voigt's averages, an upper bound. Neighbours are counted within 0.4 Å of the sum of their covalent radii but not across four-membered rings, and their means are over the atoms. The mean bond length averages each kind of bond's median. The formation energy is from the elements' crystals and molecules, whose runs had their own cutoff and k-meshes, with no correction. The electrons' responses are plain r²SCAN's. The spectrum is of independent electrons on a finer mesh, with the empty bands raised by HSE06's shift. Tauc's line is fitted where α is 100,000 to 400,000 per cm. The index is at 1550 nm, from that spectrum alone. The index leaves out the defects' absorption, below the Tauc gap or under 0.25 eV in r²SCAN. A nearly gapless cell's index can be a fifth from the others'.", "check_against_measurements": {"summary": "Against measurements on chalcogenide films and glasses, this method's mean error, and its root-mean-square error in a change, were: density 3% low and 4% (32 cases, and 1 with no value); Young's modulus 14% low and 20% (32 cases); index 7% high and 11% (18 cases); dielectric constant κ 4% high and 24% (8 cases, and 2 with no value); Tauc gap 22% low and 29% (27 cases). Over amorphous materials of all sorts, they were 1% high and 2% for 50 bond lengths, and 1% high and 13% for 53 coordination numbers. Between like materials the Tauc gap did no better than predicting no change. There were too few cases to judge dielectric constant κ. No formation energy or thermal conductivity was compared.", "properties": {"density": {"bar": "met", "least_change_taken_as_resolved": "10%"}, "Young's modulus": {"bar": "missed, with an error in a change of 20%, against a bar of 13% and 44% for predicting no change", "least_change_taken_as_resolved": "22%"}, "refractive index": {"bar": "missed, with an error in a change of 11%, against a bar of 3.5% and 22% for predicting no change", "least_change_taken_as_resolved": "13%"}, "mean bond length": {"bar": "missed, with an error in a change of 2.7% among films, against a bar of 2% and 22% for predicting no change", "least_change_taken_as_resolved": "4%"}, "mean coordination number": {"bar": "missed, with an error in a change of 13% (15% among films), against a bar of 10% and 69% for predicting no change", "least_change_taken_as_resolved": "17%"}}, "failed": {"Tauc gap, between like materials": "an error in a change of 29%, against a bar of 9% and 24% for predicting no change"}}, "doubts": ["Its gap in r²SCAN is under 0.25 eV on the spectrum's finer mesh, and defect levels often inflate such a cell's ε∞, which here is 14.2."], "atoms_in_the_cell": {"Ge": 47, "Sb": 8, "Se": 29, "Te": 15}, "density_g_per_cm3": 5.05, "youngs_modulus_gpa": 29.065, "mean_coordination": 3.051, "mean_bond_length_angstrom": 2.547, "formation_energy_ev_per_atom": -0.026, "static_dielectric_constant": 21.347, "refractive_index": 4.053, "tauc_gap_ev": 0.588, "bulk_modulus_gpa": 22.79, "shear_modulus_gpa": 11.288, "electronic_dielectric_constant": 14.187, "hse06_gap_between_levels_at_gamma_ev": 0.71, "failures": [], "structure_from_the_learned_potential": {"cubic_cell_side_angstrom": 14.016, "positions_angstrom": {"Ge": [[0.373, 5.676, 10.453], [1.87, 1.545, 7.209], [3.98, 9.668, 6.487], [2.83, 7.813, 5.253], [9.069, 1.232, 1.862], [3.734, 4.496, 2.131], [5.657, 8.778, 8.305], [11.144, 6.036, 10.269], [3.433, 5.212, 7.941], [2.193, 11.675, 5.789], [0.775, 10.476, 4.077], [9.152, 11.721, 0.141], [4.778, 0.963, 0.195], [0.25, 0.735, 3.603], [11.083, 11.447, 9.296], [3.096, 8.053, 11.259], [10.737, 6.892, 2.419], [6.912, 2.084, 0.968], [5.33, 9.147, 10.778], [6.696, 7.317, 3.519], [3.918, 5.61, 5.612], [0.28, 6.859, 2.511], [1.37, 6.412, 8.389], [12.96, 11.711, 12.0], [13.294, 3.003, 2.542], [5.603, 6.255, 8.415], [1.616, 2.894, 13.454], [6.707, 11.517, 2.235], [3.301, 13.014, 0.815], [12.787, 8.733, 6.531], [8.99, 11.49, 3.424], [1.396, 11.467, 11.175], [10.011, 9.798, 10.799], [12.281, 13.755, 6.701], [5.951, 3.665, 11.896], [8.355, 13.873, 7.61], [7.518, 10.807, 5.571], [7.036, 9.296, 12.59], [0.283, 12.295, 7.231], [5.943, 0.488, 4.499], [10.669, 3.178, 2.596], [7.061, 5.616, 0.581], [13.624, 13.25, 13.855], [5.851, 9.738, 0.711], [4.007, 10.938, 13.624], [11.218, 6.037, 4.651], [0.651, 7.163, 6.211]], "Sb": [[8.854, 7.392, 10.072], [2.568, 0.254, 4.993], [13.752, 5.254, 4.611], [2.276, 8.641, 2.761], [10.469, 7.396, 6.846], [12.515, 1.633, 8.703], [9.762, 2.744, 8.762], [13.582, 3.226, 11.036]], "Se": [[2.273, 8.571, 9.045], [5.192, 7.547, 1.467], [6.861, 12.773, 0.191], [11.504, 9.948, 12.704], [8.237, 11.204, 11.612], [11.138, 3.978, 11.51], [10.289, 13.919, 0.297], [9.841, 4.115, 4.666], [12.884, 7.334, 11.223], [2.875, 3.879, 4.415], [11.72, 5.423, 8.013], [10.227, 4.993, 1.037], [1.748, 13.512, 12.692], [5.677, 9.546, 4.619], [4.798, 12.648, 3.208], [13.953, 2.951, 6.931], [2.385, 5.813, 11.725], [12.478, 10.208, 4.719], [12.539, 8.165, 1.556], [6.367, 12.855, 6.546], [2.981, 2.198, 1.467], [11.575, 13.263, 10.754], [7.958, 3.177, 13.103], [9.07, 1.735, 6.427], [8.407, 0.018, 3.843], [7.857, 9.707, 7.735], [12.057, 0.024, 4.364], [10.287, 12.225, 7.141], [5.028, 5.361, 13.199]], "Te": [[0.15, 4.928, 0.657], [1.777, 9.483, 13.126], [4.459, 1.579, 11.678], [13.107, 1.814, 0.059], [13.395, 10.25, 8.73], [4.591, 11.603, 11.124], [8.765, 7.378, 12.897], [1.396, 13.761, 9.073], [3.899, 2.719, 8.347], [7.131, 4.54, 9.722], [8.253, 0.623, 10.041], [0.721, 12.414, 2.164], [6.519, 5.509, 6.092], [6.33, 3.834, 2.831], [8.808, 8.616, 2.316]]}}, "structure_relaxed_by_dft": {"cubic_cell_side_angstrom": 14.136, "positions_angstrom": {"Ge": [[0.578, 5.847, 10.535], [1.82, 1.49, 7.136], [3.943, 10.006, 6.498], [2.772, 8.113, 5.263], [9.108, 1.233, 1.901], [3.917, 4.657, 2.171], [5.722, 8.842, 8.276], [11.387, 6.096, 10.424], [3.552, 5.226, 7.952], [2.094, 11.846, 5.491], [0.611, 10.652, 3.848], [9.26, 11.924, 0.227], [4.613, 1.058, 0.245], [13.881, 0.576, 3.672], [11.243, 11.337, 9.392], [3.299, 8.217, 11.22], [10.733, 6.809, 2.607], [6.878, 1.968, 1.021], [5.522, 9.282, 10.781], [6.461, 7.415, 3.492], [3.949, 5.906, 5.642], [0.224, 6.781, 2.427], [1.467, 6.432, 8.379], [13.067, 11.837, 12.221], [13.383, 2.807, 2.609], [5.692, 6.297, 8.588], [1.561, 3.289, 13.491], [6.752, 11.629, 2.216], [3.12, 13.202, 0.887], [12.905, 8.722, 6.578], [9.025, 11.508, 3.462], [1.335, 11.597, 11.335], [10.213, 9.768, 11.004], [12.339, 13.729, 7.034], [6.042, 3.758, 12.006], [8.397, 13.859, 7.765], [7.595, 10.809, 5.616], [7.111, 9.352, 12.74], [0.279, 12.305, 7.138], [6.093, 0.467, 4.556], [10.808, 3.026, 2.744], [7.327, 5.422, 0.625], [13.674, 13.568, 13.925], [5.837, 9.913, 0.653], [4.103, 11.278, 13.67], [11.397, 5.91, 4.763], [0.67, 7.197, 6.194]], "Sb": [[9.04, 7.385, 10.304], [2.231, 0.331, 4.727], [13.979, 5.204, 4.615], [2.1, 8.715, 2.702], [10.607, 7.284, 6.926], [12.778, 1.393, 9.015], [10.013, 2.59, 8.917], [13.92, 3.435, 11.169]], "Se": [[2.404, 8.626, 8.999], [5.112, 7.761, 1.353], [7.004, 12.948, 0.194], [11.733, 9.95, 12.878], [8.457, 11.222, 11.832], [11.411, 4.089, 11.691], [10.37, 0.024, 0.249], [10.013, 3.98, 4.825], [13.145, 7.51, 11.204], [2.946, 4.135, 4.437], [11.909, 5.398, 8.186], [10.426, 4.889, 1.187], [1.703, 13.655, 12.795], [5.678, 9.703, 4.597], [4.919, 12.844, 3.208], [13.999, 2.858, 7.173], [2.766, 5.939, 11.584], [12.528, 10.286, 4.838], [12.485, 8.152, 1.743], [6.476, 12.839, 6.635], [3.028, 2.421, 1.538], [11.625, 13.195, 10.83], [8.014, 3.215, 13.324], [9.043, 1.642, 6.627], [8.511, 14.048, 3.889], [8.008, 9.694, 7.739], [11.842, 0.439, 4.89], [10.366, 12.179, 7.299], [5.241, 5.508, 13.334]], "Te": [[0.187, 5.492, 0.143], [1.987, 9.594, 13.162], [4.542, 1.646, 11.82], [13.315, 2.067, 0.055], [13.607, 10.282, 8.745], [4.712, 11.743, 11.133], [8.86, 7.409, 13.125], [1.66, 13.692, 8.915], [3.979, 2.671, 8.058], [7.256, 4.505, 9.793], [8.377, 0.556, 10.184], [13.521, 12.471, 2.226], [6.582, 5.85, 6.096], [6.413, 3.698, 2.929], [8.779, 8.551, 2.523]]}}, "run_times": ["melt and quench on a learned NEP in LAMMPS, and an anneal on PET-MAD-S 1.6, 6 runs (99 to 101 atoms): 1,146 to 1,380 s each on 4 vCPUs (AMD EPYC).", "r²SCAN+rVV10 relaxation in VASP, 6 runs (99 to 101 atoms): 325 to 1,086 s each on 16 vCPUs (AMD EPYC, Intel Xeon).", "r²SCAN response to a field in VASP, 3 runs (99 to 101 atoms): 2,271 to 3,394 s each on 16 vCPUs (AMD EPYC, Intel Xeon).", "r²SCAN+rVV10 force constants in VASP, 3 runs (99 to 101 atoms): 465 to 536 s each on 16 vCPUs (AMD EPYC, Intel Xeon).", "r²SCAN+rVV10 elastic constants in VASP, 6 runs (99 to 101 atoms): 803 to 1,037 s each on 16 vCPUs (AMD EPYC, Intel Xeon).", "HSE06 levels in VASP, 4 runs (99 to 101 atoms): 133 to 235 s each on 16 vCPUs (AMD EPYC, Intel Xeon).", "r²SCAN optical spectrum in VASP, 4 runs (99 to 101 atoms): 362 to 657 s each on 16 vCPUs (AMD EPYC, Intel Xeon).", "r²SCAN response to a field in VASP, with no result: 59 s on 16 vCPUs (Intel Xeon)."]}